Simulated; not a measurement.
{"formula": "SrCeBr6", "space_group": "C2/m", "property": "band gap", "method": {"name": "HSE06, without phonons or spin–orbit coupling, but for the values that name the coupling", "program": "dft", "known_error": "In our three tests on gaps that end in an empty f level, HSE06 without spin–orbit coupling lay 0 to 1.1 eV above the measured optical gap."}, "notes": ["The change that spin–orbit coupling makes to the gap is from HSE06 made self-consistent with it.", "Coordinates of k are in the reciprocal axes of the conventional cell.", "The remaining notes are on the crystal's structure and ground state.", "r²SCAN leaves the 4f electron of trivalent Ce at the Fermi level, which can make an insulator a metal. A partly filled 4f shell has several states in r²SCAN, and a calculation can end in one that is up to 0.1 eV per atom above the lowest."], "caution": "The crystal's structure or ground state is in some doubt; see the notes after the results.", "values": {"band_gap_eV": 2.4, "gap_type": "indirect", "valence_top_at": "zone-boundary point k = (0, 0, 0.5)", "conduction_bottom_at": "zone-boundary point k = (0, 1, 0)", "least_direct_gap_eV": 2.43, "least_direct_gap_at": "zone-boundary point k = (0, 0, 0.5)", "band_gap_with_spin_orbit_eV": 2.24, "gap_type_with_spin_orbit": "direct", "conduction_bottom_with_spin_orbit_at": "zone-boundary point k = (0, 0, 0.5)", "least_direct_gap_with_spin_orbit_eV": 2.24}, "structure": {"cell": {"a": 7.297, "b": 11.535, "c": 7.164, "beta": 106.05}, "sites": [["Sr", "2a", 0, 0, 0], ["Ce", "2d", 0, 0.5, 0.5], ["Br", "4i", 0.2395, 0, 0.7169], ["Br", "8j", 0.2162, 0.332, 0.7446]], "relaxed_in": "r²SCAN+rVV10", "starting_structure": "a calculated one from the Alexandria database"}, "ground_state": {"method": "r²SCAN+rVV10", "program": "dft", "energy_above_hull_meV_per_atom": 49, "band_gap_eV": 1.3, "magnetic_order": "none"}, "notes_on_the_results": {"notes": ["The remaining notes are on the crystal's structure and ground state.", "Another structure of this formula, one built by analogy with a form of SrUI₆, in space group C2/c, lies 7 meV per atom below the crystal.", "Its Ce comes out tetravalent, with no moment, which is doubtful in a compound without N, O, F or Cl: in our tests Ce was trivalent in all 30 such compounds that had a gap and a measured structure, though most of their formulas ask for that. So the real crystal, if it exists, may have moments on Ce, and then a narrower gap or none, whatever the method's usual error."]}, "run_times": {"this_property": ["HSE06 single point with band energies, 2 runs (8 atoms): 63 s (18 k-points, bands at 6 k-points) and 6.8 min (63 k-points, bands at 7 k-points) on 16 vCPUs (Intel Xeon).", "r²SCAN+SOC single point with band energies (8 atoms, 3×3×3 k-mesh, with a search for the band edges over many further k-points): 9 s on 16 vCPUs (Intel Xeon).", "HSE06+SOC single point with band energies (8 atoms, 18 k-points, bands at 1 k-point): 3.8 min on 16 vCPUs (Intel Xeon).", "r²SCAN single point, 2 runs (8 atoms): 7 s (30 k-points) and 15 s (150 k-points) on 4 vCPUs (Intel Xeon).", "r²SCAN single point with band energies, 2 runs (8 atoms, 30 k-points): 10 s (bands at 12 k-points) and 16 s (bands at 79 k-points) on 4 vCPUs (Intel Xeon).", "Together these used 3.2 vCPU-hours."]}}